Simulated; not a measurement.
{"defect": "a vacancy of O", "place": "2.2 Å into the amorphous SiO₂ from interface 3, the second interface of SiO₂ with Al₂O₃", "stack": "Al₂O₃/SiO₂ on Si(001)", "series": ["the O vacancy in a stack of Al₂O₃/SiO₂ on Si(001), by its depth at interface 4, the lower (001) face of Si under SiO₂"], "model": "The clean cell has 283 atoms and is 10.9 × 10.9 Å in the plane. It repeats 16 Å of Si, 5 Å of amorphous SiO₂, 10 Å of amorphous Al₂O₃ and 5 Å of amorphous SiO₂, with no vacuum. The cell is a periodic stack of 16 Å of Si(001), at its own r²SCAN lattice in the plane, and 10 Å of amorphous Al₂O₃, of about 3.2 g/cm³, with 5 Å of amorphous SiO₂ between them on each side. The channel's two faces have 24 Si–O and 4 Si–H bonds, and 2 Si–Si between their own atoms. The film has just enough oxygen to close every shell. The learned potentials NEP89 and PET-MAD melted the film and cooled it over about 160 ps, with restraints that kept the faces' chosen bonds, the layers and a small dipole, and kept it from crystallising. It was chosen from several such quenches for a clean gap and a weak field in the channel, in r²SCAN. r²SCAN made and undid 12 defects in it, to let it settle, and relaxed its atoms and its period. A real interface has many local structures, and this is only one model.", "method": "Plane-wave PAW DFT in our DFT code, with waves that fade out about a cutoff of 510 eV and end at 561, the one k-point (¼, ¼, ¼) and 0.01 eV of Gaussian smearing. The meta-GGA r²SCAN and the screened hybrid HSE06 each relaxed all the atoms, at a fixed lattice. The learned potential PET-MAD, which knows no charge, relaxed 48 starts near this site and proposed 16 forms. Rough neutral single points, and then the relaxed states' orbitals, suggested which charges could be stable with the Fermi level between about -1.6 and 2.7 eV on HSE06's scale below. No charge past ±4 was tried, nor past ±2 in a cell that differs from the clean one only by an O atom or an added H. r²SCAN relaxed the likeliest forms, and some that were built by rule, with the charge +2, +1 or 0. In each charge that it held, it also relaxed any new form among the lowest two that another learned potential found from those forms and 32 or more distortions. That search had two rounds, whose starts and forms are counted together, repeats included. The second had more and other distortions, and handed up to twice as many forms to r²SCAN. HSE06 relaxed the lowest of them and further starts, with the charge +2, +1 or 0. Each charge's lowest state was then solved again, in every functional, with a free spin and a search for lower electronic states. A charge counts only if it stays at the defect. Its periodic images are removed by this study's own solution of Komsa and Pasquarello's model, with a Gaussian charge and a fitted dipole between layers of calculated permittivity, lined up at the far atoms. As a check, HSE06 relaxed each state again in a cell of twice the area, without that search. A layer's band edges are calculated apart, in the same functional on a k-mesh, and lined up by the potential at its inner atoms. They are the bulk material's, and lack a thin layer's confinement, though a monolayer's are those of the lone sheet. A crystal's have r²SCAN's shift from spin–orbit coupling, which nothing else has, and a glass's lie in the tails of its bands. No energy has vibrations or temperature.", "known_errors": "Against 10 measured levels of dangling bonds at Si and SiC under SiO₂, HSE06 was 0.58 eV off on average (28% of the gap). That failed our check, as it did no better between like cases than predicting no change. On Si its +1/0 levels were on average 0.31 eV too low (28%), and its 0/−1 levels 0.13 eV too high (12%). On SiC those of a C adatom over a second-layer C, which may not be the measured centre, were 2.01 eV too high (62%). Against 46 measured levels of main-group defects in bulk crystals, placed in the middle of such stacks' channels, HSE06 gave a value for 43, and was 0.13 eV off on average (7% of the gap). That missed our marks, but beat predicting no change between like cases. Against 24 measured levels of transition metals placed likewise, HSE06 was 0.18 eV off on average (13% of the gap). That passed our check. Against 9 measured levels in insulators, which are less surely assigned, HSE06 gave a value for 7, and was 0.54 eV off on average (8% of the insulator's calculated gap), mostly too low. That missed our marks, but beat predicting no change between like cases. Against 36 measured valence offsets at insulators, HSE06 was 0.73 eV off on average (36% of their size), mostly too low. That missed our marks, but beat predicting no change between like cases. HSE06's isotropic hyperfine couplings were a median of 22% from 9 measured ones. That missed our marks, but beat predicting no change between like cases. This stack's HSE06 barrier for holes from Si into amorphous SiO₂, as a mean over its interfaces, is 0.74 eV (17%) under the median of 4 laboratories' measurements. This stack's HSE06 barrier for electrons from the valence edge of Si into amorphous SiO₂, as a mean over its interfaces, is 0.49 eV (12%) under the median of 2 laboratories' measurements. A 4×4 k-mesh moved r²SCAN's formation energies of seven defects by up to 0.03 eV (about 1%) in a stack on Si that is 12 Å wide, and a Si vacancy's by 0.18 eV (about 5%) in one of 11 Å. The search for forms had one round unless the method says two, and it can miss a lower one, above all in a glass. After one round, a harder search put some charge over 0.1 eV lower in r²SCAN in 18 of 70 random defects, by 0.55 eV on average (19% of those formation energies) and up to 1.3. After two, a third round did so in 8 of 50 others, by 0.47 eV on average (23% of those formation energies) and up to 1.0. A state with fewer than two unpaired electrons had our DFT code's light search for lower electronic states, and its standard one lowered none of 180 such states. In 139 defects, VASP's r²SCAN levels on the same structures differed by 0.02 eV on average (0.8% of the first layer's HSE06 gap).", "notes": ["The defect may have further levels in its own layer's wider gap, since a charge whose orbital lies in the bands of Si can't be kept on it here.", "At a level outside the gap of Si, one of the two charges would in time give its carrier to those bands. It stays at the defect here, since this thin cell's gap is wider or its own atoms hold it."], "conventions": "Edges, levels and orbitals count from each functional's own valence edge of Si, where that layer comes nearest to the defect. A formation energy has the Fermi level there, and exchanges atoms with O₂ molecules. Atoms keep their numbers in the clean stack. The near atoms' places count from the defect's centre, with z across the layers. Each is at its periodic image nearest that, so a bond may cross the cell's edge. An IAO charge is an atom's charge in our DFT code's intrinsic atomic orbitals. A distortion includes any shift of whole layers against each other, which so small a cell can exaggerate.", "the_site_in_the_clean_stack_in_HSE06": {"atoms": [{"atom": "O254", "bonds_angstrom": ["Si 1.591", "Al 1.710"], "bond_angles_degrees": [114.1], "iao_charge": -0.94}], "distances_between_its_neighbours_angstrom": [2.77]}, "band_edges_eV": {"HSE06": {"Si": {"valence": 0.0, "conduction": 1.13}, "amorphous Al₂O₃": {"valence": -3.17, "conduction": 2.27}, "amorphous SiO₂": {"valence": -3.65, "conduction": 3.82}}, "HISS": {"Si": {"valence": 0.0, "conduction": 1.41}, "amorphous Al₂O₃": {"valence": -3.65, "conduction": 2.86}, "amorphous SiO₂": {"valence": -4.16, "conduction": 4.39}}, "TASK": {"Si": {"valence": 0.0, "conduction": 1.0}, "amorphous Al₂O₃": {"valence": -2.86, "conduction": 3.26}, "amorphous SiO₂": {"valence": -3.41, "conduction": 5.09}}, "r²SCAN": {"Si": {"valence": 0.0, "conduction": 0.76}, "amorphous Al₂O₃": {"valence": -2.57, "conduction": 1.8}, "amorphous SiO₂": {"valence": -3.05, "conduction": 3.32}}, "G₀W₀ from HSE06, in the bulk crystal, on HSE06's scale, with no like correction to the defect's levels": {"known_error": "G₀W₀'s edges aren't shown to be better than the hybrids'. It has no vertex terms or vibrations, its gap of Si is 1.41 eV, or 26% over the 1.12 measured at room temperature, and a start from r²SCAN made seven crystals' gaps 6 to 15% narrower.", "Si": {"valence": -0.55, "conduction": 0.86}}}, "lowest held charges as the Fermi level rises through the gap of Si": {"HSE06": ["0"], "HISS": ["0"], "TASK": ["0"], "r²SCAN": ["0"]}, "charge_transition_levels": [{"charges": "+2/+1", "eV": {"HSE06": 0.03, "HISS": 0.14, "TASK": -0.38}, "against Si": {"in the gap": ["HSE06", "HISS"], "under the valence edge": ["TASK"]}, "in_HSE06": {"both_charges_can_be_the_lowest": false, "mass_weighted_distortion_angstrom_root_u": 13.8, "that without the shift of the whole Si against the rest": 12.2, "note": "The two charges differ in their bonds, so the distortion and any relaxation energy include that rebonding, which may have a barrier.", "from the edges of Si, eV": {"over_valence": 0.03, "under_conduction": 1.1}, "from the edges of amorphous Al₂O₃, eV": {"over_valence": 3.2, "under_conduction": 2.24}, "from the edges of amorphous SiO₂, eV": {"over_valence": 3.68, "under_conduction": 3.79}, "eV in a cell of twice the area": -0.01}}, {"charges": "+2/0", "eV": {"HSE06": -0.64, "HISS": -0.55, "TASK": -0.93}, "against Si": {"under the valence edge": ["HSE06", "HISS", "TASK"]}, "in_HSE06": {"both_charges_can_be_the_lowest": true, "mass_weighted_distortion_angstrom_root_u": 13.7, "note": "The two charges differ in their bonds, so the distortion and any relaxation energy include that rebonding, which may have a barrier.", "from the edges of Si, eV": {"over_valence": -0.64, "under_conduction": 1.77}, "from the edges of amorphous Al₂O₃, eV": {"over_valence": 2.52, "under_conduction": 2.91}, "from the edges of amorphous SiO₂, eV": {"over_valence": 3.01, "under_conduction": 4.47}, "eV in a cell of twice the area": -0.67}}, {"charges": "+1/0", "eV": {"HSE06": -1.32, "HISS": -1.23, "TASK": -1.48, "r²SCAN": -1.48}, "against Si": {"under the valence edge": ["HSE06", "HISS", "TASK", "r²SCAN"]}, "in_HSE06": {"both_charges_can_be_the_lowest": false, "mass_weighted_distortion_angstrom_root_u": 8.0, "note": "The two charges differ in their bonds, so the distortion and any relaxation energy include that rebonding, which may have a barrier.", "from the edges of Si, eV": {"over_valence": -1.32, "under_conduction": 2.44}, "from the edges of amorphous Al₂O₃, eV": {"over_valence": 1.85, "under_conduction": 3.59}, "from the edges of amorphous SiO₂, eV": {"over_valence": 2.33, "under_conduction": 5.14}, "at the fixed atoms of charge +1": {"vertical_level_eV": 0.77, "relaxation_energy_eV": 2.09}, "eV in a cell of twice the area": -1.33}}], "U = E(q+1) + E(q−1) − 2E(q), in eV, by q": {"+1": {"HSE06": -1.34, "HISS": -1.37, "TASK": -1.1}}, "charge_states": [{"charge": "+2", "formation_energy_eV": {"HSE06": 6.59, "HISS": 6.8}, "in_HSE06": {"net_spin_moment_mu_B": 0, "atoms": [{"atom": "Si280", "bonds_angstrom": {"O269": 1.604, "O111": 1.613, "O114": 1.622, "Si10": 2.464}, "bond_angles_degrees": [96.9, 97.8, 107.4, 110.4, 121.4, 123.1], "iao_charge": 1.59, "iao_charge_in_the_clean_stack": 1.8}, {"atom": "Al257", "bonds_angstrom": {"O251": 1.668, "O204": 1.694, "O156": 1.723, "O203": 2.005}, "bond_angles_degrees": [80.9, 99.6, 99.6, 112.2, 127.0, 137.9], "iao_charge": 1.42, "iao_charge_in_the_clean_stack": 1.38}, {"atom": "Al153", "bonds_angstrom": {"O150": 1.761, "O170": 1.766, "O198": 1.823, "O119": 1.886, "O270": 2.057}, "iao_charge": 1.3, "iao_charge_in_the_clean_stack": 1.34}, {"atom": "O251", "bonds_angstrom": {"Si124": 1.598, "Al257": 1.668}, "bond_angles_degrees": [132.2], "iao_charge": -0.92, "iao_charge_in_the_clean_stack": -0.89}], "distances_across_the_defect_angstrom": {"Si280–Al257": 4.14}, "new_bonds_angstrom": {"Si10–Si280": 2.46, "Al153–O270": 2.06, "O203–Al257": 2.01}, "broken_bonds_angstrom": {"Al153–O251": 3.55}, "largest_move_of_a_host_atom_angstrom": {"within 5 Å": 1.03, "beyond": 0.62}, "included_correction_for_periodic_images_eV": 0.1, "near_atoms_angstrom": {"O251": [-0.92, -1.98, -0.11], "Al257": [-1.19, -1.13, -1.51], "O114": [0.59, -0.91, 2.09], "Si280": [-0.78, -0.14, 2.49], "O111": [-1.08, 1.4, 2.1], "O204": [-1.88, 0.34, -1.98], "O156": [0.18, -1.15, -2.56], "O269": [-2.01, -1.07, 2.04], "O210": [2.46, -0.39, -1.79], "Si124": [-1.88, -2.41, 1.1], "Si128": [1.69, -1.74, -2.24], "O221": [-2.37, 2.65, -0.93], "O191": [0.0, 3.73, -0.74], "Si4": [1.49, -0.8, 3.49], "Si271": [-1.22, 3.33, -1.76], "O225": [1.75, -3.16, -1.61], "O203": [-3.04, -1.77, -1.94], "O109": [2.62, 0.25, 3.05], "O150": [-0.46, -4.63, -1.08], "Si10": [-0.25, 0.21, 4.87], "O170": [-0.2, -3.72, -3.52], "Al153": [-1.44, -4.52, -2.54], "O198": [-1.87, 4.6, -2.63], "O119": [-3.11, -4.39, -1.68], "O270": [-2.77, -4.36, -4.11]}}, "change of HSE06's formation energy in a cell of twice the area, eV": 0.05}, {"charge": "+1", "formation_energy_eV": {"HSE06": 6.61, "HISS": 6.94, "r²SCAN": 6.97}, "in_HSE06": {"net_spin_moment_mu_B": 1, "atoms": [{"atom": "Si280", "bonds_angstrom": {"O111": 1.624, "O114": 1.633, "O269": 1.725}, "bond_angles_degrees": [97.5, 105.9, 119.3], "iao_charge": 1.32, "iao_charge_in_the_clean_stack": 1.8}, {"atom": "Al257", "bonds_angstrom": {"O204": 1.67, "O156": 1.742, "O251": 1.767, "O269": 1.89}, "bond_angles_degrees": [79.5, 97.7, 104.6, 109.3, 128.0, 142.1], "iao_charge": 1.44, "iao_charge_in_the_clean_stack": 1.38}], "distances_across_the_defect_angstrom": {"Si280–Al257": 3.4}, "new_bonds_angstrom": {"Al257–O269": 1.89}, "largest_move_of_a_host_atom_angstrom": {"within 5 Å": 0.8, "beyond": 0.13}, "hirshfeld_spins": {"Si280": 0.51}, "hyperfine_couplings_MHz": [{"atom": "Si280", "isotope": "Si-29", "isotropic": -1053.7, "principal_values": [-1157.4, -1002.7, -1001.1]}, {"atom": "O269", "isotope": "O-17", "isotropic": -58.8, "principal_values": [-70.9, -52.9, -52.6]}, {"atom": "O111", "isotope": "O-17", "isotropic": -25.9, "principal_values": [-51.3, -13.8, -12.6]}, {"atom": "O114", "isotope": "O-17", "isotropic": -25.5, "principal_values": [-48.8, -14.2, -13.5]}], "localised_orbitals": [{"eV": 0.77, "spin": "down", "filling": 0.0, "share_on_the_near_atoms": 0.55, "largest_shares": {"Si280": 0.35, "O111": 0.06, "O114": 0.06}}], "included_correction_for_periodic_images_eV": 0.07, "near_atoms_angstrom": {"Al257": [-1.11, -1.01, -1.16], "O269": [-1.53, -1.03, 0.68], "O114": [0.56, -1.01, 2.11], "Si280": [-0.95, -0.39, 2.18], "O156": [0.24, -0.98, -2.26], "O111": [-1.15, 1.22, 2.08], "O204": [-2.06, 0.12, -1.94], "O210": [2.58, -0.39, -1.69], "Si128": [1.73, -1.71, -2.09], "O251": [-1.44, -2.73, -0.92], "Si124": [-2.01, -2.67, 0.63], "O191": [0.13, 3.49, -0.8], "O221": [-2.35, 2.62, -0.96], "O225": [1.71, -3.14, -1.46], "Si4": [1.49, -0.79, 3.48], "O109": [2.65, 0.22, 2.94], "Si271": [-1.23, 3.36, -1.78]}}, "change of HSE06's formation energy in a cell of twice the area, eV": 0.01}, {"charge": "0", "formation_energy_eV": {"HSE06": 5.3, "HISS": 5.71, "r²SCAN": 5.49}, "in_HSE06": {"net_spin_moment_mu_B": 0, "atoms": [{"atom": "Si280", "bonds_angstrom": {"O111": 1.634, "O114": 1.646, "O269": 1.667, "Al257": 2.408}, "bond_angles_degrees": [84.1, 103.4, 105.4, 112.9, 114.6, 127.6], "iao_charge": 1.29, "iao_charge_in_the_clean_stack": 1.8}, {"atom": "Al257", "bonds_angstrom": {"O204": 1.701, "O156": 1.773, "O251": 1.833, "Si280": 2.408}, "bond_angles_degrees": [94.1, 94.7, 102.4, 113.5, 118.5, 132.9], "iao_charge": 1.0, "iao_charge_in_the_clean_stack": 1.38}], "distances_across_the_defect_angstrom": {"Si280–Al257": 2.41}, "new_bonds_angstrom": {"Al257–Si280": 2.41}, "largest_move_of_a_host_atom_angstrom": {"within 5 Å": 0.33, "beyond": 0.12}, "included_correction_for_periodic_images_eV": 0.0, "near_atoms_angstrom": {"Si280": [-0.63, -0.19, 1.29], "Al257": [-0.89, -0.76, -1.04], "O114": [0.55, -1.03, 2.07], "O111": [-0.99, 1.22, 2.02], "O156": [0.27, -0.97, -2.36], "O269": [-1.98, -1.15, 1.5], "O204": [-2.0, 0.13, -1.97], "O251": [-1.42, -2.48, -0.7], "O210": [2.59, -0.36, -1.72], "Si128": [1.75, -1.67, -2.13], "Si124": [-2.1, -2.61, 0.82], "O191": [0.11, 3.58, -0.78], "O221": [-2.33, 2.67, -0.96], "Si4": [1.41, -0.83, 3.45], "O225": [1.76, -3.1, -1.49], "O109": [2.62, 0.18, 2.98], "Si271": [-1.22, 3.43, -1.77]}}, "change of HSE06's formation energy in a cell of twice the area, eV": 0.0, "higher_forms_without_the_electronic_search": {"r²SCAN": [{"eV_higher": 1.58, "net_spin_moment_mu_B": 0, "new_bonds_angstrom": {"Al257–O269": 1.83}}]}}], "to_add_to_HSE06's_formation_energies_eV": {"with O from amorphous SiO₂ that is in equilibrium with the element Si": -4.29}, "charges_tried_and_not_held": {"r²SCAN": {"+2": "a hole lay in the stack's own filled states, wholly or in part"}}, "agreement_of_the_functionals": {"formation_energies_of_one_sign": "3 of 3"}, "run_times": ["r²SCAN relaxation in our DFT code (283 atoms): 108 s on 16 vCPUs (AMD EPYC).", "search of the defect's forms with the learned potential PET-MAD, 2 runs (282 atoms): 372 to 387 s each on 16 vCPUs (AMD EPYC, Intel Xeon).", "r²SCAN single point with a search for lower states in our DFT code (283 atoms): 109 s on 16 vCPUs (AMD EPYC).", "r²SCAN rough single points on the proposed forms in our DFT code, 4 runs (282 atoms): 135 to 156 s each on 16 vCPUs (AMD EPYC 9755).", "r²SCAN relaxation in our DFT code, 11 runs (282 atoms): 12 to 21 s each on one H100.", "relaxations with a learned potential, and not DFT, 3 runs (282 atoms): 7 to 16 s each on one shared H100.", "r²SCAN single point with a search for lower states in our DFT code, 2 runs (282 atoms): 12 to 14 s each on one H100.", "HSE06 relaxation in our DFT code (283 atoms): 501 s on 16 vCPUs (AMD EPYC).", "HSE06 single point with a search for lower states in our DFT code, 5 runs (282 to 283 atoms): 38 to 43 s each on one H100.", "HSE06 relaxation in our DFT code, 6 runs (282 to 565 atoms): 19 to 96 s each on one H100.", "HISS single point with a search for lower states in our DFT code, 3 runs (282 atoms): 52 to 53 s each on one H100.", "HISS single point with a search for lower states in our DFT code (283 atoms): 63 s on one H200.", "TASK single point with a search for lower states in our DFT code, 3 runs (282 atoms): 12 to 15 s each on one H100.", "TASK single point with a search for lower states in our DFT code (283 atoms): 126 s on 16 vCPUs (AMD EPYC).", "HSE06 relaxation in our DFT code (566 atoms): 55 s on one H200."]}